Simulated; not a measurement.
{"formula": "WMo2Mn5B2", "space_group": "P4/mbm", "property": "relaxed structure and formation energy", "method": {"name": "r²SCAN", "program": "dft", "known_error": "On magnetic metals in our tests, it missed measured formation enthalpies by 0.08 eV per atom and volumes by 2% on average. Its competing phases and elements may have used any of our builds. Put on one zero, their energies agreed within 0.13 meV per atom in nine of ten, but about one magnetic run in fifty ended in another state."}, "notes": ["A learned potential took the relaxation's first steps, and DFT finished it. No distortion of lower symmetry was looked for, except any that an order of spins or orbitals brings, so the crystal may be unstable against one.", "The values with spin–orbit coupling rest on a further run, with no atom moved and the spins started along c. All the others leave it out.", "The hull is built from a list of measured and predicted phases of these elements, in the same method. Most of those were relaxed by a learned potential and then loosely by DFT, which in a few left the potential's cell as it was.", "In our tests the cohesive energies of 22 transition metals missed by 0.4 eV per atom on average, and a compound carries its elements' errors in proportion.", "The states at the Fermi level are averaged over about 0.1 eV.", "A label such as Mn1 counts that element's sites, in the structure's order.", "Our list of phases has no other structure of this formula, so none was compared.", "r²SCAN can give a metal moments that are too large, or that the real one lacks, and can choose the wrong order."], "caution": "Some of these results are doubtful; see the notes after them.", "values": {"formation_energy_eV_per_atom": -0.053, "energy_above_hull_meV_per_atom": 197, "cohesive_energy_eV_per_atom": 4.83, "band_gap_eV": 0.0, "states_at_fermi_level_per_eV_per_atom": 0.64, "unenhanced_sommerfeld_coefficient_mJ_per_K2_per_mol_of_atoms": 1.5, "density_g_per_cm3": 9.58, "volume_Å3_per_atom": 11.65, "magnetic_order": "ferrimagnetic", "kind_of_order_is_decided_in_this_method": true, "net_moment_μB_per_formula_unit": 0.75, "formation_energy_with_spin_orbit_eV_per_atom": -0.051, "band_gap_with_spin_orbit_eV": 0.0, "states_at_fermi_level_with_spin_orbit_per_eV_per_atom": 0.63, "dimensions_of_bonding": 3, "is_polar": false, "nearest_neighbours_Å": {"Mn–B": 2.12, "W–Mn": 2.51, "Mo–B": 2.53}, "neighbours": {"W": "8 Mn at 2.51 Å, 2 W at 3.16 Å and 4 Mo at 3.18 Å", "Mo": "3 B (2 at 2.53 and 1 at 2.56 Å), 10 Mn (2 at 2.62, 4 at 2.75 and 4 at 2.78 Å), 2 Mo at 3.16 Å and 2 W at 3.18 Å", "Mn1": "4 B at 2.12 Å, 4 Mn at 2.51 Å and 4 Mo at 2.62 Å", "Mn2": "2 B at 2.17 Å (93° apart), 4 Mn (1 at 2.51, 1 at 2.60 and 2 at 2.76 Å), 2 W at 2.51 Å and 4 Mo (2 at 2.75 and 2 at 2.78 Å)", "B": "6 Mn (2 at 2.12 and 4 at 2.17 Å) and 3 Mo (2 at 2.53 and 1 at 2.56 Å)"}, "lowest_mixture_of_other_formulas": [{"formula": "Mo2MnB2", "space_group": "P4/mbm", "share_of_atoms": 0.5, "formation_energy_eV_per_atom": -0.499, "structure_is_from": "the Materials Project"}, {"formula": "Mn", "share_of_atoms": 0.4}, {"formula": "W", "share_of_atoms": 0.1}], "energy_above_that_mixture_meV_per_atom": 197}, "structure": {"cell": {"a": 8.586, "c": 3.16}, "sites": [["W", "2a", 0, 0, 0], ["Mo", "4g", 0.1722, 0.6722, 0], ["Mn", "2c", 0, 0.5, 0.5], ["Mn", "8j", 0.0695, 0.2166, 0.5], ["B", "4g", 0.3833, 0.8833, 0]], "relaxed_in": "r²SCAN", "before_relaxation": {"source": "a calculated one from the Alexandria database", "space_group": "P4/mbm", "cell": {"a": 8.737, "c": 2.938}, "sites": [["W", "2a", 0, 0, 0], ["Mo", "4g", 0.1759, 0.6759, 0], ["Mn", "2c", 0, 0.5, 0.5], ["Mn", "8j", 0.0694, 0.2183, 0.5], ["B", "4g", 0.3796, 0.8796, 0]]}}, "notes_on_the_results": {"notes": ["The formation energy is relative to bcc W, bcc Mo, antiferromagnetic δ-Mn (lower in r²SCAN than its usual form) and α-rhombohedral B.", "In its magnetic order, a distortion shifts atoms by up to 0.03 Å, which is averaged out in the structure that is given."]}, "run_times": {"relaxation_and_ground_state": ["The learned potential PET-OMat, first guess at the structure, which DFT may not use (20 atoms): 10 s on 4 vCPUs (AMD EPYC).", "r²SCAN single point, 23 runs (20 atoms): from 16 s (144 k-points, light settings) to 62 s (144 k-points, spin-polarised, light settings) on 4 vCPUs (Intel Xeon), summing to 16 min.", "r²SCAN single point, 32 runs (spin-polarised): from 18 s (20 atoms, 144 k-points, light settings) to 2.4 min (40 atoms, 192 k-points) on 16 vCPUs (Intel Xeon), summing to 26 min.", "r²SCAN relaxation, 8 runs (spin-polarised): from 31 s (20 atoms, 144 k-points, 2 steps) to 1.7 min (20 atoms, 162 k-points, 6 steps) on 16 vCPUs (Intel Xeon), summing to 9.1 min.", "r²SCAN single point, 2 runs (spin-polarised): 3.7 min (20 atoms, 144 k-points, light settings) and 4.6 min (40 atoms, 192 k-points) on 16 vCPUs (Intel Xeon).", "r²SCAN single point, 4 runs (20 atoms, spin-polarised): from 50 s (63 k-points) to 1.9 min (144 k-points, light settings) on 4 vCPUs (Intel Xeon), summing to 5.8 min.", "r²SCAN relaxation (40 atoms, 90 k-points, spin-polarised, 7 steps): 16 min on 16 vCPUs (Intel Xeon).", "r²SCAN single point with band energies (20 atoms, 352 k-points, bands at 136 k-points, spin-polarised): 74 s on 16 vCPUs (Intel Xeon).", "r²SCAN single point with density of states (20 atoms, 108 k-points, 864-point k-mesh for the density of states, spin-polarised): 37 s on 16 vCPUs (Intel Xeon).", "r²SCAN+SOC single point with density of states (20 atoms, 108 k-points, 864-point k-mesh for the density of states): 2.7 min on 16 vCPUs (Intel Xeon).", "Together these used 19 vCPU-hours."]}}